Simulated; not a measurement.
{"series": "Loss of F from AlFₙH₃₋ₙ as a radical, in the gas", "what_changes": "the number of F ligands, n", "about": "These values are gathered from the members' own records, and the series may have further members that aren't given here. A pair of members is compared in the methods that have both. The methods disagree on it if two put it in opposite orders, each by more than any stated margin, and it's otherwise too close to tell if one is within that margin. Signs are counted likewise. A percentage is null where the mean size is within the margin. Agreement between methods doesn't show that they're right.", "quantities": [{"quantity": "the reaction's enthalpy at 298 K, in kJ/mol", "methods_and_checks": ["Single points, in Gaussian bases, on PBE0-D3(BJ) structures, with shared vibrational and spin–orbit terms. CCSD(T) is in a triple-zeta basis, with MP2's correction to quadruple zeta. A member may never have been made. The check that follows covers only the members that are marked as within it. On 36 measured main-group bond enthalpies (nearly all to H, halogens or alkyls, and none of them to Ga or In), ωB97M-V is off by a mean of 10 kJ/mol (3.1%), and passes the marks that were set beforehand."], "members": [{"member": "AlH2F", "ωB97M-V": 664.6, "PBE0-D3(BJ)": 634.7, "r²SCAN-D4": 646.9, "ωB97M(2)": 658.9, "CCSD(T)": 663.0}, {"member": "AlHF2", "ωB97M-V": 659.8, "PBE0-D3(BJ)": 631.4, "r²SCAN-D4": 643.7, "ωB97M(2)": 653.7, "CCSD(T)": 661.7}, {"member": "AlF3", "ωB97M-V": 644.4, "PBE0-D3(BJ)": 616.8, "r²SCAN-D4": 629.1, "ωB97M(2)": 632.5, "CCSD(T)": 647.5}], "agreement": {"margin": 4.0, "all methods": {"on_each_member's_sign": {"agree": 3, "disagree": 0}, "on_each_pair's_order": {"agree": 2, "disagree": 0, "too_close_to_tell": 1}}, "PBE0-D3(BJ) against ωB97M-V": {"on_each_member's_sign": {"agree": 3, "disagree": 0}, "on_each_pair's_order": {"agree": 2, "disagree": 0, "too_close_to_tell": 1}, "mean_difference": -28.6, "mean_absolute_difference_as_percent_of_the_mean_size": 4.4, "mean_absolute_difference_in_changes_between_members_as_percent_of_their_mean_size": 11.4}, "r²SCAN-D4 against ωB97M-V": {"on_each_member's_sign": {"agree": 3, "disagree": 0}, "on_each_pair's_order": {"agree": 2, "disagree": 0, "too_close_to_tell": 1}, "mean_difference": -16.4, "mean_absolute_difference_as_percent_of_the_mean_size": 2.5, "mean_absolute_difference_in_changes_between_members_as_percent_of_their_mean_size": 11.9}, "ωB97M(2) against ωB97M-V": {"on_each_member's_sign": {"agree": 3, "disagree": 0}, "on_each_pair's_order": {"agree": 3, "disagree": 0}, "mean_difference": -7.9, "mean_absolute_difference_as_percent_of_the_mean_size": 1.2, "mean_absolute_difference_in_changes_between_members_as_percent_of_their_mean_size": 30.7}, "CCSD(T) against ωB97M-V": {"on_each_member's_sign": {"agree": 3, "disagree": 0}, "on_each_pair's_order": {"agree": 2, "disagree": 0, "too_close_to_tell": 1}, "mean_difference": 1.13, "mean_absolute_difference_as_percent_of_the_mean_size": 0.3, "mean_absolute_difference_in_changes_between_members_as_percent_of_their_mean_size": 23.3}}}, {"quantity": "the length of the bond that breaks, in Å", "methods_and_checks": ["Relaxed in PBE0-D3(BJ), in the DFT code. On 33 measured gas-phase bond lengths, PBE0-D3(BJ) is off by a mean of 0.009 Å (0.5%), and passes the marks that were set beforehand."], "members": [{"member": "AlH2F", "PBE0-D3(BJ)": 1.651}, {"member": "AlHF2", "PBE0-D3(BJ)": 1.639}, {"member": "AlF3", "PBE0-D3(BJ)": 1.629}]}]}